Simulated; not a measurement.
{"material": "amorphous Si₅₅Zr₁₈Mg₁₆P₁₁ oxide", "family": "silicate glasses and oxynitrides", "design": {"base": "Si", "second": "Mg", "second_percent": 16, "third": "Zr", "third_percent": 18, "fourth": "P", "fourth_percent": 11, "nitrogen": 0}, "nominal_atomic_percent": {"Mg": 5.53, "O": 65.46, "P": 3.8, "Si": 19.0, "Zr": 6.22}, "method": "One cell of this glass, which learned potentials quenched from the melt and DFT then relaxed. One cell's values scatter about the glass's. Springs kept the hot anions from pairing. So fast a quench leaves more disorder than a real glass has, and the composition may really crystallise or unmix. VASP then calculated the cells in r²SCAN+rVV10 at one k-point, without spin. A cell counts as relaxed if no force is over 0.15 eV/Å. A learned potential proposes how the ions follow a strain or a field, and directions in which it slides are pinned. That can leave one cell's modulus a fifth too high. The moduli are Voigt's averages, an upper bound. Neighbours are counted within 1.32 times the cation's usual distance to its three nearest anions, and their means are over the cations. The mean bond length averages each kind of bond's median. The formation energy is from the elements' crystals and molecules, whose runs had their own cutoff and k-meshes, with no correction. The electrons' responses are plain r²SCAN's. The spectrum is of independent electrons on a finer mesh, with the empty bands raised by HSE06's shift. Tauc's line is fitted where α is 30,000 to 200,000 per cm, and no gap is given where it ends well below the cells' lowest transitions. The index is at 633 nm, from ε∞ in a finite field, with that spectrum's dispersion.", "check_against_measurements": {"summary": "Against measurements on dense films and bulk glasses of oxides and oxynitrides, this method's mean error, and its root-mean-square error in a change, were: density 1% low and 5% (45 cases); Young's modulus 18% low and 21% (29 cases); index 1% high and 3% (34 cases); dielectric constant κ 3% low and 37% (76 cases); Tauc gap 13% low and 23% (31 cases, and 1 with no value). Over amorphous materials of all sorts, they were 1% high and 2% for 50 bond lengths, and 1% high and 13% for 53 coordination numbers. No formation energy or thermal conductivity was compared.", "properties": {"density": {"bar": "met", "least_change_taken_as_resolved": "12%"}, "Young's modulus": {"bar": "missed, with an error in a change of 21% (23% among films), against a bar of 11% and 64% for predicting no change", "least_change_taken_as_resolved": "26%"}, "refractive index": {"bar": "missed, with an error in a change of 4.1% among films, against a bar of 3.5% and 19% for predicting no change", "least_change_taken_as_resolved": "7%"}, "dielectric constant κ": {"bar": "missed, with an error in a change of 37% (45% among films), against a bar of 15% and 90% for predicting no change", "least_change_taken_as_resolved": "57%"}, "Tauc gap": {"bar": "missed, with an error in a change of 23%, against a bar of 9% and 39% for predicting no change", "least_change_taken_as_resolved": "26%"}, "mean bond length": {"bar": "missed, with an error in a change of 2.7% among films, against a bar of 2% and 22% for predicting no change", "least_change_taken_as_resolved": "4%"}, "mean coordination number": {"bar": "missed, with an error in a change of 13% (15% among films), against a bar of 10% and 69% for predicting no change", "least_change_taken_as_resolved": "17%"}}}, "atoms_in_the_cell": {"Mg": 6, "O": 66, "P": 4, "Si": 19, "Zr": 6}, "density_g_per_cm3": 3.045, "youngs_modulus_gpa": 78.951, "mean_coordination": 4.514, "mean_bond_length_angstrom": 1.805, "formation_energy_ev_per_atom": -3.005, "bulk_modulus_gpa": 49.266, "shear_modulus_gpa": 32.018, "failures": [], "structure_from_the_learned_potential": {"cubic_cell_side_angstrom": 10.947, "positions_angstrom": {"Mg": [[7.217, 2.789, 10.866], [0.171, 1.902, 9.029], [9.951, 0.386, 0.895], [9.649, 5.147, 4.494], [9.185, 1.56, 6.838], [6.544, 0.244, 2.348]], "O": [[8.16, 4.792, 5.582], [4.031, 1.302, 10.117], [0.945, 4.453, 2.026], [0.016, 9.6, 0.065], [0.485, 1.821, 0.979], [4.167, 5.651, 8.255], [2.172, 1.97, 5.841], [0.589, 8.96, 8.495], [8.607, 7.973, 1.14], [2.592, 5.619, 10.438], [5.385, 3.432, 10.777], [8.831, 2.105, 1.54], [7.157, 1.789, 3.59], [2.302, 10.383, 6.668], [4.359, 1.488, 4.407], [10.939, 3.805, 9.986], [2.934, 3.515, 8.945], [9.731, 0.845, 9.893], [6.384, 6.731, 9.04], [1.554, 5.742, 8.039], [4.526, 1.788, 7.575], [3.283, 3.573, 3.848], [3.035, 2.541, 1.18], [0.03, 1.096, 7.14], [1.28, 8.378, 3.953], [9.135, 9.584, 4.396], [2.299, 10.799, 1.378], [2.839, 7.135, 1.66], [9.665, 5.458, 8.374], [0.256, 5.989, 5.375], [5.376, 9.923, 3.186], [6.52, 4.406, 7.697], [6.313, 6.29, 0.761], [2.611, 6.149, 4.261], [9.229, 7.047, 3.674], [9.572, 3.56, 3.378], [1.711, 7.983, 6.19], [8.469, 9.695, 9.887], [9.533, 3.01, 8.149], [8.588, 4.059, 10.29], [5.747, 3.511, 5.277], [10.791, 10.347, 2.493], [0.137, 7.48, 1.817], [4.324, 7.546, 10.388], [5.733, 6.362, 6.333], [9.573, 1.13, 4.116], [4.73, 8.127, 4.826], [8.038, 10.482, 1.391], [9.371, 5.515, 1.559], [5.37, 1.643, 1.65], [6.934, 4.171, 2.395], [3.172, 9.893, 4.395], [7.258, 1.034, 9.965], [8.332, 0.144, 7.845], [6.165, 6.4, 3.529], [0.574, 10.502, 5.018], [1.818, 1.526, 3.276], [2.058, 1.262, 8.438], [4.622, 4.835, 2.175], [1.901, 8.307, 10.612], [7.306, 8.05, 5.179], [6.43, 8.737, 0.004], [10.643, 7.255, 9.864], [7.444, 2.286, 6.442], [5.379, 10.378, 5.668], [9.644, 7.804, 6.33]], "P": [[8.398, 0.244, 9.344], [4.702, 9.64, 4.488], [0.434, 8.579, 9.956], [9.634, 4.15, 9.154]], "Si": [[1.904, 1.402, 1.637], [6.108, 5.534, 2.147], [10.286, 10.625, 3.994], [5.712, 5.805, 7.865], [1.822, 9.474, 5.366], [7.073, 3.893, 6.237], [2.817, 2.114, 4.382], [4.477, 2.271, 0.402], [1.568, 0.848, 6.888], [8.89, 8.1, 4.954], [3.474, 2.003, 8.779], [2.774, 5.116, 8.865], [8.711, 2.214, 3.196], [2.938, 7.084, 0.049], [9.574, 7.029, 2.003], [5.903, 7.29, 10.493], [6.026, 7.137, 4.965], [7.91, 9.224, 0.418], [1.413, 6.979, 4.898]], "Zr": [[10.237, 3.768, 1.187], [5.384, 3.091, 3.253], [5.633, 1.419, 6.058], [1.358, 9.044, 1.858], [2.638, 5.164, 2.585], [10.933, 6.967, 7.677]]}}, "structure_relaxed_by_dft": {"cubic_cell_side_angstrom": 10.948, "positions_angstrom": {"Mg": [[7.219, 2.804, 10.893], [0.176, 1.898, 9.045], [9.953, 0.384, 0.9], [9.667, 5.143, 4.497], [9.181, 1.555, 6.869], [6.528, 0.25, 2.33]], "O": [[8.157, 4.837, 5.577], [4.044, 1.304, 10.104], [0.932, 4.453, 2.046], [0.019, 9.609, 0.055], [0.476, 1.812, 0.98], [4.17, 5.648, 8.252], [2.141, 1.985, 5.842], [0.598, 8.963, 8.495], [8.609, 7.972, 1.147], [2.586, 5.621, 10.427], [5.384, 3.44, 10.784], [8.816, 2.109, 1.543], [7.14, 1.78, 3.599], [2.317, 10.393, 6.662], [4.354, 1.493, 4.423], [10.942, 3.807, 9.99], [2.937, 3.513, 8.94], [9.712, 0.858, 9.903], [6.392, 6.739, 9.034], [1.554, 5.737, 8.025], [4.54, 1.802, 7.549], [3.272, 3.572, 3.845], [3.023, 2.538, 1.162], [0.02, 1.068, 7.165], [1.299, 8.378, 3.955], [9.149, 9.577, 4.401], [2.306, 10.794, 1.361], [2.836, 7.13, 1.657], [9.668, 5.46, 8.389], [0.264, 5.99, 5.387], [5.386, 9.924, 3.177], [6.524, 4.41, 7.691], [6.311, 6.285, 0.753], [2.623, 6.148, 4.266], [9.238, 7.04, 3.679], [9.568, 3.55, 3.396], [1.726, 7.991, 6.196], [8.462, 9.71, 9.902], [9.548, 3.014, 8.153], [8.59, 4.054, 10.288], [5.755, 3.524, 5.265], [10.801, 10.345, 2.486], [0.139, 7.479, 1.82], [4.327, 7.547, 10.392], [5.725, 6.363, 6.328], [9.569, 1.118, 4.1], [4.734, 8.126, 4.808], [8.048, 10.482, 1.409], [9.363, 5.508, 1.566], [5.35, 1.645, 1.656], [6.935, 4.155, 2.382], [3.186, 9.898, 4.388], [7.244, 1.038, 10.014], [8.282, 0.169, 7.874], [6.179, 6.394, 3.524], [0.583, 10.506, 5.016], [1.825, 1.511, 3.273], [2.065, 1.27, 8.43], [4.624, 4.836, 2.183], [1.891, 8.298, 10.613], [7.305, 8.054, 5.173], [6.429, 8.74, 0.015], [10.634, 7.268, 9.869], [7.471, 2.308, 6.417], [5.391, 10.371, 5.653], [9.643, 7.799, 6.337]], "P": [[8.375, 0.258, 9.371], [4.711, 9.636, 4.475], [0.434, 8.585, 9.953], [9.638, 4.15, 9.16]], "Si": [[1.903, 1.395, 1.633], [6.117, 5.529, 2.14], [10.293, 10.62, 3.988], [5.714, 5.81, 7.862], [1.837, 9.479, 5.361], [7.08, 3.914, 6.225], [2.808, 2.112, 4.389], [4.475, 2.271, 0.396], [1.56, 0.846, 6.888], [8.89, 8.094, 4.955], [3.487, 2.004, 8.763], [2.775, 5.114, 8.856], [8.696, 2.209, 3.204], [2.94, 7.083, 0.045], [9.574, 7.024, 2.008], [5.908, 7.293, 10.49], [6.029, 7.131, 4.958], [7.909, 9.225, 0.433], [1.426, 6.98, 4.91]], "Zr": [[10.236, 3.76, 1.19], [5.375, 3.098, 3.253], [5.666, 1.403, 6.044], [1.367, 9.038, 1.852], [2.636, 5.165, 2.589], [10.929, 6.963, 7.679]]}}, "run_times": ["melt and quench on the learned potential PET-MAD-S 1.6 (with VASP's single points, to correct its pressure), 6 runs (99 to 102 atoms): 4,277 to 4,791 s each on 4 vCPUs (Intel Xeon).", "r²SCAN+rVV10 relaxation in VASP, 6 runs (99 to 102 atoms): 257 to 534 s each on 16 vCPUs (AMD EPYC, Intel Xeon).", "r²SCAN response to a field in VASP, 4 runs (99 to 102 atoms): 697 to 1,952 s each on 16 vCPUs (AMD EPYC, Intel Xeon).", "r²SCAN+rVV10 force constants in VASP, 4 runs (99 to 102 atoms): 611 to 860 s each on 16 vCPUs (AMD EPYC, Intel Xeon).", "r²SCAN+rVV10 elastic constants in VASP, 6 runs (99 to 102 atoms): 590 to 1,464 s each on 16 vCPUs (AMD EPYC, Intel Xeon).", "HSE06 levels in VASP, 4 runs (99 to 102 atoms): 129 to 218 s each on 16 vCPUs (AMD EPYC, Intel Xeon).", "r²SCAN optical spectrum in VASP, 4 runs (99 to 102 atoms): 716 to 835 s each on 16 vCPUs (AMD EPYC).", "r²SCAN response to a field in VASP (again, by damped steps, as the Born charges had missed their sum rule), 2 runs (99 to 101 atoms): 1,461 to 3,185 s each on 16 vCPUs (AMD EPYC, Intel Xeon)."]}